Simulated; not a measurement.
{"series": "Selective deposition: SiMe₃Cl [chlorotrimethylsilane] on each surface", "what_changes": "the surface", "about": "These values are gathered from the members' own records, and the series may have further members that aren't given here. A pair of members is compared in the methods that have both. The methods disagree on it if two put it in opposite orders, each by more than any stated margin, and it's otherwise too close to tell if one is within that margin. Signs are counted likewise. A percentage is null where the mean size is within the margin. Agreement between methods doesn't show that they're right.", "quantities": [{"quantity": "the whole molecule's adsorption energy, in eV", "methods_and_checks": ["Plane-wave PAW DFT on slabs in the DFT code. Learned potentials proposed the structures, r²SCAN+rVV10 converged them, and any other method is a single point on those. Energies have no zero-point terms. The fastest of the searched reactions is taken for each member, by transition-state theory at 250 °C and 10 Pa, so its sort can change along the series. No rate can exceed the gas's collisions with a site. A star marks what is bound to the surface, and an amorphous face is one small patch, whose sites may not be typical. A product can fall back until its by-product leaves, or until a further step uses it up, which is assumed to take a second. An H atom that splits off an arriving molecule on a metal is assumed not to return. This method's transition states missed our check against measurements: r²SCAN+rVV10 put 18 of 19, mostly of small molecules on silicon and metals, lower against the gas than experiments do, and was off by 0.38 eV on average (76% of their mean size, or 3.7 decades in a rate at 250 °C), and rev-vdW-DF2 by 0.30 eV (59%). A second check judged r²SCAN+rVV10's mean errors by pass marks that we fixed beforehand. Its measurements are mostly of small molecules, and its desorptions mostly of weakly bound ones, near 200 K. The 55 free-energy barriers to desorption from metals were 22% off, mostly too high, which passes, but is no better than guessing one value for all (rev-vdW-DF2 was 30% off, mostly too low, and misses). Without Au and Ag r²SCAN+rVV10's error is 32%, which would miss. The 31 on bare oxides and graphite were 18% off, which passes (rev-vdW-DF2 was 29% off, and misses). The 20 prefactors of desorption were 1.5 decades off, mostly too high, which only just passes, but is no better than guessing one value for all. The 16 free-energy barriers to a first reaction on metals were 26% off, mostly too low, which misses (rev-vdW-DF2 was 26% off, mostly too low, and misses). The 14 free-energy barriers to a layer's decomposition on metals were 51% off, mostly too high, which misses, and is no better than guessing one value for all (rev-vdW-DF2 was 50% off, and misses). The worst was four times too high, in a perfect layer that left its fragments no free site, and 3 more layers gave no value. The 10 chances that a precursor reacts at a collision were 4.2 decades off, too high in 8, which misses, and is no better than guessing one value for all (rev-vdW-DF2 was 4.0 decades off, too high in 8, and misses). About half of those references are our estimates from the dose that saturates a face, whereas the calculation is for its best site. The 12 chances that H₂ or CH₄ reacts at a collision with a metal were 1.6 decades off, too high in 12, which passes (rev-vdW-DF2 was 1.0 decades off, too high in 10, and passes). The 43 full layers' densities were 27% off, which misses. On metals the outcome was right for 42 of 43 molecules that react on heating, and 18 of 27 that leave whole, which misses. Another 5 of its slowest cases hadn't ended. No rate was checked for a precursor of Mo, Ru or Hf, on a native oxide, or for any precursor on a layer. These are calculated steps on ideal slabs, and no forecast of whether or where a film grows, even where the methods agree. A rule that we built on such steps called 22 of 50 published cases of selective deposition rightly (44%), where always saying “no selectivity” gets 25."], "members": [{"member": "amorphous Al₂O₃ with 7.2 OH per nm²", "r²SCAN+rVV10": -0.7, "rev-vdW-DF2": -0.66, "optB88-vdW": -0.85, "HSE06-D3(BJ)": -0.85, "ωB97M-V": -0.75}, {"member": "amorphous SiO₂ with 4.1 OH per nm²", "r²SCAN+rVV10": -0.83, "rev-vdW-DF2": -0.82, "optB88-vdW": -1.07, "HSE06-D3(BJ)": -0.99, "ωB97M-V": -0.87}, {"member": "amorphous Si₃N₄ with 4.3 NH₂ and 4.3 NH per nm²", "r²SCAN+rVV10": -0.55, "rev-vdW-DF2": -0.52, "optB88-vdW": -0.67, "HSE06-D3(BJ)": -0.66, "ωB97M-V": -0.61}, {"member": "bare Cu(111)", "r²SCAN+rVV10": -0.57, "rev-vdW-DF2": -0.42, "optB88-vdW": -0.54}, {"member": "bare Mo(110)", "r²SCAN+rVV10": -0.79, "rev-vdW-DF2": -0.68, "optB88-vdW": -0.76}, {"member": "bare Ru(0001)", "r²SCAN+rVV10": -0.87, "rev-vdW-DF2": -0.68, "optB88-vdW": -0.76}, {"member": "bare TiN(100)", "r²SCAN+rVV10": -0.71, "rev-vdW-DF2": -0.57, "optB88-vdW": -0.71}, {"member": "bare W(110)", "r²SCAN+rVV10": -0.8, "rev-vdW-DF2": -0.66, "optB88-vdW": -0.73}, {"member": "methylated amorphous SiO₂ (a model of SiOCH), with 2.8 Si–CH₃ and 1.4 OH per nm²", "r²SCAN+rVV10": -0.61, "rev-vdW-DF2": -0.58, "optB88-vdW": -0.79, "HSE06-D3(BJ)": -0.73, "ωB97M-V": -0.64}]}, {"quantity": "the energy of the fastest reaction's top, from the reactants, in eV", "methods_and_checks": ["Plane-wave PAW DFT on slabs in the DFT code. Learned potentials proposed the structures, r²SCAN+rVV10 converged them, and any other method is a single point on those. Energies have no zero-point terms. The fastest of the searched reactions is taken for each member, by transition-state theory at 250 °C and 10 Pa, so its sort can change along the series. No rate can exceed the gas's collisions with a site. A star marks what is bound to the surface, and an amorphous face is one small patch, whose sites may not be typical. A product can fall back until its by-product leaves, or until a further step uses it up, which is assumed to take a second. An H atom that splits off an arriving molecule on a metal is assumed not to return. This method's transition states missed our check against measurements: r²SCAN+rVV10 put 18 of 19, mostly of small molecules on silicon and metals, lower against the gas than experiments do, and was off by 0.38 eV on average (76% of their mean size, or 3.7 decades in a rate at 250 °C), and rev-vdW-DF2 by 0.30 eV (59%). A second check judged r²SCAN+rVV10's mean errors by pass marks that we fixed beforehand. Its measurements are mostly of small molecules, and its desorptions mostly of weakly bound ones, near 200 K. The 55 free-energy barriers to desorption from metals were 22% off, mostly too high, which passes, but is no better than guessing one value for all (rev-vdW-DF2 was 30% off, mostly too low, and misses). Without Au and Ag r²SCAN+rVV10's error is 32%, which would miss. The 31 on bare oxides and graphite were 18% off, which passes (rev-vdW-DF2 was 29% off, and misses). The 20 prefactors of desorption were 1.5 decades off, mostly too high, which only just passes, but is no better than guessing one value for all. The 16 free-energy barriers to a first reaction on metals were 26% off, mostly too low, which misses (rev-vdW-DF2 was 26% off, mostly too low, and misses). The 14 free-energy barriers to a layer's decomposition on metals were 51% off, mostly too high, which misses, and is no better than guessing one value for all (rev-vdW-DF2 was 50% off, and misses). The worst was four times too high, in a perfect layer that left its fragments no free site, and 3 more layers gave no value. The 10 chances that a precursor reacts at a collision were 4.2 decades off, too high in 8, which misses, and is no better than guessing one value for all (rev-vdW-DF2 was 4.0 decades off, too high in 8, and misses). About half of those references are our estimates from the dose that saturates a face, whereas the calculation is for its best site. The 12 chances that H₂ or CH₄ reacts at a collision with a metal were 1.6 decades off, too high in 12, which passes (rev-vdW-DF2 was 1.0 decades off, too high in 10, and passes). The 43 full layers' densities were 27% off, which misses. On metals the outcome was right for 42 of 43 molecules that react on heating, and 18 of 27 that leave whole, which misses. Another 5 of its slowest cases hadn't ended. No rate was checked for a precursor of Mo, Ru or Hf, on a native oxide, or for any precursor on a layer. These are calculated steps on ideal slabs, and no forecast of whether or where a film grows, even where the methods agree. A rule that we built on such steps called 22 of 50 published cases of selective deposition rightly (44%), where always saying “no selectivity” gets 25."], "members": [{"member": "amorphous Al₂O₃ with 7.2 OH per nm²", "note": "O–H* + SiMe₃Cl → O–SiMe₃* + HCl.", "r²SCAN+rVV10": -0.32, "rev-vdW-DF2": -0.17, "optB88-vdW": -0.37, "HSE06-D3(BJ)": -0.4, "ωB97M-V": -0.25}, {"member": "amorphous SiO₂ with 4.1 OH per nm²", "note": "O–H* + SiMe₃Cl → O–SiMe₃* + HCl.", "r²SCAN+rVV10": 0.54, "rev-vdW-DF2": 0.59, "optB88-vdW": 0.47, "HSE06-D3(BJ)": 0.58, "ωB97M-V": 0.58}, {"member": "amorphous Si₃N₄ with 4.3 NH₂ and 4.3 NH per nm²", "note": "N–H* + SiMe₃Cl → N–SiMe₃* + HCl. At its path's end the HCl has given its proton to another atom, so its desorption energy includes its forming again.", "r²SCAN+rVV10": 0.37, "rev-vdW-DF2": 0.4, "optB88-vdW": 0.25, "HSE06-D3(BJ)": 0.25, "ωB97M-V": 0.45}, {"member": "bare Cu(111)", "note": "SiMe₃Cl → SiMe₃* + Cl*.", "r²SCAN+rVV10": 0.39, "rev-vdW-DF2": 0.59, "optB88-vdW": 0.53}, {"member": "bare Mo(110)", "note": "SiMe₃Cl → SiMe₃* + Cl*.", "r²SCAN+rVV10": -0.42, "rev-vdW-DF2": -0.33, "optB88-vdW": -0.34}, {"member": "bare Ru(0001)", "note": "SiMe₃Cl → C₃H₈ClSi* + H*, by C–H scission.", "r²SCAN+rVV10": -0.32, "rev-vdW-DF2": -0.08, "optB88-vdW": -0.04}, {"member": "bare TiN(100)", "note": "SiMe₃Cl → SiMe₃* + Cl*.", "r²SCAN+rVV10": 0.16, "rev-vdW-DF2": 0.33, "optB88-vdW": 0.17}, {"member": "bare W(110)", "note": "SiMe₃Cl → C₃H₈ClSi* + H*, by C–H scission.", "r²SCAN+rVV10": -0.23, "rev-vdW-DF2": -0.08, "optB88-vdW": -0.05}, {"member": "methylated amorphous SiO₂ (a model of SiOCH), with 2.8 Si–CH₃ and 1.4 OH per nm²", "note": "O–H* + SiMe₃Cl → O–SiMe₃* + HCl.", "r²SCAN+rVV10": 0.77, "rev-vdW-DF2": 0.75, "optB88-vdW": 0.58, "HSE06-D3(BJ)": 0.7, "ωB97M-V": 0.77}]}, {"quantity": "the fastest reaction's barrier from the bound molecule, in eV"}, {"quantity": "the fastest reaction's effective free-energy barrier G at 250 °C and 10 Pa, in eV, such that its rate for a site is (kT/h) exp(−G/kT)"}]}